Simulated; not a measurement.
{"formula": "Ba2Ge2Se5", "space_group": "Pnma", "property": "orbital make-up of the electronic states", "method": {"name": "r²SCAN+rVV10, with Löwdin's projections of the states", "program": "our DFT code", "known_error": "In our tests on 61 crystals, our DFT code and VASP agreed within 0.05 eV on a centre and 1 point on a share nine times in ten, but another choice of orbitals often changes a share by 10 to 60% of itself, and typically moves a centre by 0.1 eV, or by 0.3 for an early metal's d and 0.7 for a metal's p."}, "notes": ["Our DFT code projects the states on free atoms' orbitals, made orthogonal by Löwdin's method, and our own script averages over energy, so counts and shares are approximate.", "A shell's centre is the mean energy of the middle 80% of its filled states, over all its element's atoms, and its marks are the means around their 10% and 90% points. Its count includes its share of the bonds, so a formally empty shell has one too.", "Energies are from the valence-band top, and states are counted down to −17 eV. A shell may have gaps between its marks, so its centre is a mean and needn't be a level. Weight in a distant band can pull a mark far out, and the centre too.", "The shares of the highest filled and the lowest empty state are means over any states that are degenerate with them. Those within 0.3 eV can differ, since a flatter band nearby can outweigh that state.", "The rest of the states lies in shells that aren't named, such as most elements' outer s, or in no orbital, as between the atoms. Most metals' empty p shells aren't projected on, so their neighbours' counts and shares take in part of that weight.", "The empty d shell of Ba is projected on for the shares, and not for the counts.", "The d shell of Ba is wide enough to take in part of the neighbours' states, so its weight in the filled states can be too high.", "These states are calculated without spin–orbit coupling, which would split Ba 5p and Se 4p.", "The remaining notes are on the crystal's structure and ground state.", "The gap in r²SCAN+rVV10 is typically 20 to 30% too narrow, by our tests."], "values": {"filled_shells": {"Ba 5p": {"electrons_per_atom": 6.0, "centre_eV": -12.66, "lower_mark_eV": -13.3, "upper_mark_eV": -11.9}, "Ge 4s": {"electrons_per_atom": 1.5, "centre_eV": -7.91, "lower_mark_eV": -14.0, "upper_mark_eV": -2.0}, "Ge 4p": {"electrons_per_atom": 2.2, "centre_eV": null, "lower_mark_eV": null, "upper_mark_eV": -1.2}, "Se 4p": {"electrons_per_atom": 4.8, "centre_eV": -2.08, "lower_mark_eV": -5.0, "upper_mark_eV": -0.8}}, "shares_within_0.3_eV_of_the_valence_band_top_percent": {"Se 4p": 65, "Ge 4p": 16, "Ge 4s": 14, "Ba 5d": 2, "the rest": 4}, "shares_within_0.3_eV_of_the_conduction_band_bottom_percent": {"Se 4p": 36, "Ge 4s": 26, "Ge 4p": 22, "Ba 5d": 9, "the rest": 7}, "shares_of_the_highest_filled_state_percent": {"Se 4p": 66, "Ge 4p": 15, "Ge 4s": 14, "Ba 5d": 1, "the rest": 3}, "shares_of_the_lowest_empty_state_percent": {"Se 4p": 35, "Ge 4s": 25, "Ge 4p": 24, "Ba 5d": 8, "the rest": 7}}, "structure": {"cell": {"a": 12.621, "b": 9.147, "c": 9.167}, "sites": [["Ba", "8d", 0.1771, 0.0052, 0.1221], ["Ge", "4c", 0.4021, 0.25, 0.319], ["Ge", "4c", 0.464, 0.25, 0.9729], ["Se", "4c", 0.0058, 0.25, 0.9709], ["Se", "4c", 0.2216, 0.25, 0.387], ["Se", "4c", 0.2822, 0.25, 0.8807], ["Se", "8d", 0.059, 0.543, 0.6742]], "relaxed_in": "r²SCAN+rVV10", "starting_structure": "a calculated one from the Materials Project"}, "ground_state": {"method": "r²SCAN+rVV10", "program": "our DFT code", "energy_above_hull_meV_per_atom": 0, "magnetic_order": "none"}, "notes_on_the_results": {"notes": ["Part of Ge 4p lies far down, among the s bands, which pull its lower mark down to −12.9 eV, and can pull its centre too, which comes out at −4.84 eV, so neither is given as a value.", "The highest energy at which Ba 5p holds most of the states is −12.38 eV, with no empty range between that and the next filled states."]}, "run_times": {"this_property": ["Our DFT code, r²SCAN+rVV10 single point with density of states, 2 runs (36 atoms, 3×3×3 k-mesh, 180-point k-mesh for the density of states): 3.0 to 4.2 min each on 16 vCPUs.", "Of these, the runs added for the analysis of the shells (methods run: r²SCAN+rVV10) used 48 vCPU-minutes.", "Of these, the runs added for the analysis of the band edges (methods run: r²SCAN+rVV10) used 68 vCPU-minutes.", "A calculation may also rest on runs that weren't added for it."]}}